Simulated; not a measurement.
{"formula": "NiRhPt2", "space_group": "P4/mmm", "property": "orbital make-up of the electronic states", "method": {"name": "r²SCAN, with Löwdin's projections of the states", "program": "our DFT code", "known_error": "In our tests on 61 crystals, our DFT code and VASP agreed within 0.05 eV on a centre and 1 point on a share nine times in ten, but another choice of orbitals often changes a share by 10 to 60% of itself, and typically moves a centre by 0.1 eV, or by 0.3 for an early metal's d and 0.7 for a metal's p."}, "notes": ["Our DFT code projects the states on free atoms' orbitals, made orthogonal by Löwdin's method, and our own script averages over energy, so counts and shares are approximate.", "A shell's centre is the mean energy of the middle 80% of its filled states, over all its element's atoms, and its marks are the means around their 10% and 90% points. Its count includes its share of the bonds, so a formally empty shell has one too.", "Energies are from the Fermi level, and states are counted down to −12 eV. A shell may have gaps between its marks, so its centre is a mean and needn't be a level. Weight in a distant band can pull a mark far out, and the centre too.", "Densities of states are of both spins, and are converged to about 5%, except beside narrow peaks and in dips. Those at the Fermi level are averaged over about 0.1 eV, so beside a steep edge they take in its tail.", "The rest of the states lies in shells that aren't named, such as most elements' outer s, or in no orbital, as between the atoms. Most metals' empty p shells aren't projected on, so their neighbours' counts and shares take in part of that weight.", "These states are calculated without spin–orbit coupling, which would split Pt 5d.", "The remaining notes are on the crystal's structure and ground state.", "r²SCAN can give a metal moments that are too large, or that the real one lacks, and can choose the wrong order."], "caution": "The crystal's structure or ground state is in some doubt; see the notes after the results.", "structure": {"cell": {"a": 3.817, "c": 3.812}, "sites": [["Ni", "1a", 0, 0, 0], ["Rh", "1c", 0.5, 0.5, 0], ["Pt", "2e", 0, 0.5, 0.5]], "relaxed_in": "r²SCAN", "starting_structure": "a calculated one from the Alexandria database"}, "values": {"filled_shells": {"Ni 3d": {"electrons_per_atom": 8.7, "centre_eV": -2.21, "lower_mark_eV": -4.4, "upper_mark_eV": -0.7}, "Rh 4d": {"electrons_per_atom": 8.3, "centre_eV": -2.74, "lower_mark_eV": -5.8, "upper_mark_eV": -0.6}, "Pt 5d": {"electrons_per_atom": 8.9, "centre_eV": -3.84, "lower_mark_eV": -6.1, "upper_mark_eV": -1.0}}, "states_at_the_fermi_level_per_eV_per_atom": 1.22, "mean_states_per_eV_per_atom_in_ranges_from_the_fermi_level": {"−1.5 to 0 eV": 1.42, "−0.3 to 0 eV": 1.08, "0 to 0.3 eV": 1.37, "0 to 1.5 eV": 0.75}, "shares_at_the_fermi_level_percent": {"Pt 5d": 36, "Ni 3d": 31, "Rh 4d": 27, "the rest": 7}, "states_at_the_fermi_level_per_eV_per_atom_of_its_element": {"Ni 3d": 1.5, "Rh 4d": 1.32, "Pt 5d": 0.88}}, "ground_state": {"method": "r²SCAN", "program": "our DFT code", "energy_above_hull_meV_per_atom": 29, "magnetic_order": "ferromagnetic"}, "notes_on_the_results": {"notes": ["Within 1.5 eV of the Fermi level the density of states, per eV and atom and averaged over about 0.1 eV, is highest (1.85) at −1.10 eV. Within 1.5 eV of the Fermi level it is lowest (0.25) at +1.45 eV.", "The remaining notes are on the crystal's structure and ground state.", "Another structure of this formula, one built by analogy with a form of CoNiPt₂, in space group P4/mmm too but with its atoms arranged differently, lies 10 meV per atom below the crystal."]}, "run_times": {"this_property": ["Our DFT code, r²SCAN single point with density of states (4 atoms, 9×9×9 k-mesh, 17×17×17 k-mesh for the density of states, spin-polarised): 79 s on 4 vCPUs (Intel Xeon)."]}}